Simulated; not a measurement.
{"step": "Co(iPr-dad)2* → Co(iPr-dad)* + iPr-dad*", "covered_by": "Si*, 22 in the cell, or 14.1 a nm²", "abbreviations": {"iPr-dad": "1,4-diisopropyl-1,4-diazabutadiene, C8H16N2"}, "face": "CoSi(100)", "about": "Part of a network of reactions for the thermal atomic layer deposition of CoSi on itself. The slab was cut from the crystal at rev-vdW-DF2's lattice (a = 4.419 Å), and is 7.5 Å thick, with its lowest 50% of atoms held and Co and Si outermost. In rev-vdW-DF2 it had the lowest surface energy, by only 1 to 3%, of 29 endings of 6 low-index faces that aren't polar, each in its smallest cell, at chemical potentials midway between those of the film's equilibria with its two neighbouring solids. In rev-vdW-DF2's tests of this slab with Cl, CO and an adatom, a finer k-mesh than the energies' moved an energy of adsorption by up to 0.008 eV (0.5%), a wider cell (where the site was the same) by 0.005 eV (0.3%), and more held layers by 0.01 eV (0.7%), where the percentages are of those energies' mean size. The clean slab has no moment in rev-vdW-DF2, but r²SCAN+rVV10 has a magnetic state that is 20 meV an atom lower, which isn't used.", "method": "Plane-wave PAW DFT in our DFT code. rev-vdW-DF2 made the structures and vibrations, from starts that learned potentials proposed, and r²SCAN+rVV10, optB88-vdW and RPBE are single points on those structures. optB88-vdW is close kin to rev-vdW-DF2, so their agreement shows little. RPBE has no dispersion, so it binds large fragments too weakly, to the slab and to each other. A star marks what is adsorbed. Energies are electronic, with no zero-point energy unless they say so. PET-MAD ran with D3 dispersion. The slab is Co64Si64, with its lowest 64 atoms held, in a cell of 1.56 nm² by 32.5 Å, with a dipole correction. Its k-mesh is 2×2 shifted for structures and 2×2 shifted for energies, which are extrapolated from a Gaussian smearing of 0.2 eV. Each energy had a search for lower electronic states. rev-vdW-DF2's also tested for a magnet, and the other methods have spin only where it found one. In a bond or a structure the slab's atoms are marked (s) and the layer's (l), and z is from the slab's highest atom under the layer alone. Atoms count as bonded within 1.22 times the sum of their covalent radii plus 0.1 Å, and hollows of different stacking aren't told apart. Wavenumbers are with the slab held still, so by the reduced mass the stretch of a bond to one of its atoms is too low, by up to about half where that atom is much the lighter. The layer is held still too, so the stretch of a heavy atom's bond to one of its light atoms can be several times too low. The layer serves as the surface. Its atoms stay near their places in the lowest arrangement found in which all touch the slab, and none of the slab's moves by over about 1.8 Å. Each energy is taken against that layer alone. Whatever the equation names is added to the whole layer. Whether such a layer would form, or last at a process's temperature, isn't tested here. Each reactant and product is at its lowest found, in a cell of its own with the whole layer. But Co(iPr-dad)2* was sought by landing the free molecule, so a lower form may lie behind a barrier. A path may pass through such a form, and the values still count from the given one.", "the_layer_alone_in_rev-vdW-DF2": {"copies_by_their_bonds": {"Si to 1 Co and 1 Si": 10, "Si to 2 Co and 2 Si": 4, "Si to 2 Co and 3 Si": 2, "Si to 1 Co": 2, "Si to 2 Co and 1 Si": 2, "Si to 1 Si": 2}, "contacts_of_bonding_length_between_copies": {"Si–Si": 30}}, "search": "The learned potential PET-MAD began 64 scans, and refined the lowest. DFT tried 2 of its lowest paths, and a lower one may exist. Moves between sites are taken to be faster than the step.", "known_errors": ["Against 15 barriers of small molecules on Ru, Rh, Ir and NiAl, derived from measurements (three are those of functionals that match molecular beams, one of them RPBE), the mean absolute error was 0.41 eV (46% of the mean size) in rev-vdW-DF2, 0.50 (55%) in r²SCAN+rVV10, 0.35 (39%) in optB88-vdW and 0.16 (18%) in RPBE. On average rev-vdW-DF2 put the 7 from the gas 0.56 eV (77%) too low, the 5 splittings on the surface 0.29 eV (31%) too low and the 3 recombinations 0.28 eV (22%) too high. In rev-vdW-DF2, 29 differences between them of over 0.2 eV (0.87 on average) were 58% off, and 86% had the right sign. So rev-vdW-DF2 missed our pass mark (0.2 eV and 25%, with differences under 50% off and 85% right in sign). RPBE met it. Trends between faces are barely tested. No measured case had a halogen, a precursor or a large ligand, or was on Mo or a silicide.", "In all 26 whole reactions that were checked against tabulated enthalpies (of metal halides, carbonyls and RuO₄), all four methods put the way from the gaseous precursor to the film too far uphill, by a mean 1.6 to 1.9 eV a molecule (47% to 57% of the mean size). Their spread doesn't show this error, and how it's shared among the steps is unknown.", "That check is of clean faces. Among spectators only two values were checked, water's binding among O on Ru and CO's barrier to burning among O on Rh (with 0.44 of a layer, against the measured 0.5), and the mean absolute error was 0.18 eV (20% of the mean size) in rev-vdW-DF2, 0.33 (37%) in r²SCAN+rVV10, 0.18 (21%) in optB88-vdW and 0.27 (30%) in RPBE. These are too few for a pass.", "A lower arrangement may exist. A fragment that is no step's reactant has seldom had such a start.", "Of 161 random states and tops on covered faces, a search twice as long from another seed found one lower by over 0.1 eV for 29 (18%), by 1.12 eV at most, and only a higher one for 25. It found one for 1 of the 2 that had none.", "In 14 random cases with no spin in the narrower cells, VASP's r²SCAN+rVV10 gave the saddles' heights over their two ends within 0.008 eV of this program's on average (1.0% of their mean size), and 0.04 eV at worst."], "outcome": "On the lowest proposed path DFT couldn't converge this step's saddle, so the barrier is only an estimate, which may be too high or too low. The top is no stationary point: DFT relaxed it with its reacting coordinates held where PET-MAD's path was highest, and with springs on any other bond within the adsorbate that was about to part. Its distances from the slab were held too, as a first relaxation slid away from that point or was otherwise unsound. ", "top_above_the_reactants_eV": {"clean": {"optB88-vdW": -0.3, "RPBE": 0.07}}, "top_above_the_free_molecule_eV": {"clean": {"rev-vdW-DF2": -2.51, "r²SCAN+rVV10": -2.46, "optB88-vdW": -2.59, "RPBE": 0.83}}, "in_rev-vdW-DF2": {"apart": {"Co(iPr-dad)2*": "C to 1 Si"}, "at_the_top": {"bonds_to_the_slab_Å": {"N38–Si(l)": [1.8]}, "own_bonds_Å": {"C2–C6": 1.53, "C6–C8": 1.53, "Co1–N12": 1.86, "C6–N12": 1.47, "N12–C13": 1.33, "C13–C15": 1.39, "Co1–N17": 1.82, "C15–N17": 1.34, "N17–C18": 1.48, "C18–C20": 1.53, "C18–C24": 1.53, "C28–C32": 1.51, "C32–C34": 1.52, "C32–N38": 1.5, "N38–C39": 1.44, "C39–C41": 1.36, "Co1–N43": 2.17, "C41–N43": 1.35, "N43–C44": 1.48, "C44–C46": 1.53, "C44–C50": 1.53}, "bader_charge_e": -0.67, "bader_charges_e": {"Co1": 0.87, "C2": 0.01, "C6": 0.34, "C8": 0.02, "N12": -1.05, "C13": 0.47, "C15": 0.45, "N17": -1.03, "C18": 0.34, "C20": 0.02, "C24": 0.03, "C28": 0.01, "C32": 0.31, "C34": 0.03, "N38": -1.38, "C39": 0.19, "C41": 0.45, "N43": -1.11, "C44": 0.36, "C46": 0.01, "C50": 0.0}, "work_function_eV": {"the_layer_alone": 4.49, "with_it": 3.41}, "wavenumbers_cm-1": "40i 4i 27 34 48 53 58 70 74 87 90 103 114 124 134 138 148 155 167 181 188 192 198 202 213 225 230 236 242 248 259 270 278 298 312 321 379 399 403 415 431 435 438 444 473 475 496 516 596 620 626 671 690 698 727 807 813 819 852 857 877 887 896 904 906 912 914 922 924 934 943 955 1011 1018 1063 1076 1083 1092 1095 1096 1119 1132 1133 1140 1147 1153 1162 1177 1212 1232 1248 1269 1285 1293 1302 1311 1313 1328 1332 1336 1345 1349 1351 1357 1367 1370 1384 1387 1413 1417 1420 1420 1421 1425 1430 1434 1436 1436 1439 1444 1445 1445 1450 1459 1469 1475 1553 2829 2879 2924 2925 2926 2929 2940 2944 2953 2960 2970 2975 2990 2991 2995 2995 2998 3001 3002 3003 3004 3009 3013 3022 3024 3025 3026 3046 3062 3077 3084 3103"}}, "notes": ["Co(iPr-dad)2* is taken as it lands from the gas, with no full bond from its Co to the slab. A form with one may be much lower, and may be the one in which it lands on another face.", "The two faces' tops are bound in unlike ways, so their difference includes a change of path.", "Where a top lies below the reactants or the products, the barrier is only the rise to the higher of those.", "In RPBE the reactant lies above the free molecule at this structure, so barriers and rates from that state mean little there."], "doubts": ["Some of these results are doubtful; see the notes after them."], "notes_on_the_results": {"doubts": ["Co(iPr-dad)2* moves an atom of the slab or the layer by 0.87 Å, so it doesn't simply lie on the face as that was cut.", "Co(iPr-dad)2* has a moment, but r²SCAN+rVV10 would make the whole slab a magnet. So that method ran without spin, and its energy includes rev-vdW-DF2's change with spin, of -0.00 eV.", "Co(iPr-dad)2* on the clean face has a moment, but r²SCAN+rVV10 would make the whole slab a magnet. So that method ran without spin, and its energy includes rev-vdW-DF2's change with spin, of -0.00 eV.", "The clean face's top has a moment, but r²SCAN+rVV10 would make the whole slab a magnet. So that method ran without spin, and its energy includes rev-vdW-DF2's change with spin, of -0.00 eV."]}, "run_times": ["a search for a fragment's layers with the learned potential PET-MAD (160 atoms): 7,965 s on 16 vCPUs (AMD EPYC).", "anneals by molecular dynamics, and relaxations with a learned potential, and not DFT (150 atoms): 121 s on one shared H100.", "relaxations with a learned potential, and not DFT (150 atoms): 2 s on one shared H100.", "rev-vdW-DF2 relaxation of a slab in our DFT code, 5 runs (150 atoms): 144 to 339 s each on 16 vCPUs (AMD EPYC, Intel Xeon).", "rev-vdW-DF2 single point on a slab in our DFT code, with a search for lower electronic states, 4 runs (150 to 203 atoms): 59 to 3,245 s each on 16 vCPUs (AMD EPYC, Intel Xeon).", "a search for a fragment's poses with the learned potential PET-MAD (203 atoms): 4,332 s on 16 vCPUs (Intel Xeon).", "a search for a step's saddles with the learned potential PET-MAD (203 atoms): 9,509 s on 16 vCPUs (Intel Xeon).", "rev-vdW-DF2 search for a saddle and its ends in our DFT code, with the learned potential PET-MAD choosing the steps (203 atoms): 39,212 s on 16 vCPUs (Intel Xeon).", "r²SCAN+rVV10 single point on a slab in our DFT code, with a search for lower electronic states, 2 runs (150 to 203 atoms): 521 to 667 s each on 16 vCPUs (Intel Xeon).", "optB88-vdW single point on a slab in our DFT code, with a search for lower electronic states, 2 runs (150 to 203 atoms): 68 to 185 s each on 16 vCPUs (AMD EPYC, Intel Xeon).", "RPBE single point on a slab in our DFT code, with a search for lower electronic states, 2 runs (150 to 203 atoms): 73 to 126 s each on 16 vCPUs (Intel Xeon).", "rev-vdW-DF2 relaxation of a held top in our DFT code, with the learned potential PET-MAD choosing the steps (203 atoms): 1,152 s on 16 vCPUs (Intel Xeon).", "rev-vdW-DF2 force constants of an adsorbate by finite differences in our DFT code, 9 runs (203 atoms): 3,585 to 9,407 s each on 16 vCPUs (Intel Xeon)."]}